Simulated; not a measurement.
{"formula": "CuSbO3F", "space_group": "P-1", "property": "orbital make-up of the electronic states", "method": {"name": "r²SCAN+U (U = 3 eV on Cu), with Löwdin's projections of the states", "program": "our DFT code", "known_error": "In our tests on eleven compounds of Cr to Ni, VASP's U, which acts on other orbitals than our DFT code's, gave the d states 1 to 9 points more of the valence edge, in one made the lowest empty state another band's, and moved the d states' centre up by up to 0.4 eV and the anion's p down by up to 0.6 in the five where those were compared, while another choice of orbitals often changes a share by 10 to 60% of itself."}, "notes": ["Our DFT code projects the states on free atoms' orbitals, made orthogonal by Löwdin's method, and our own script averages over energy, so counts and shares are approximate.", "A shell's centre is the mean energy of the middle 80% of its filled states, over all its element's atoms, and its marks are the means around their 10% and 90% points. Its count includes its share of the bonds, so a formally empty shell has one too.", "What a shell has below the lowest energy that is counted, as in the 2s bands of N, O and F, is left out, so its count can be short.", "Energies are from the valence-band top, and states are counted down to −12 eV, or −17 for Sb 5s. A shell may have gaps between its marks, so its centre is a mean and needn't be a level. Weight in a distant band can pull a mark far out, and the centre too.", "The U lowers the filled states of the shell that it acts on and raises the empty ones, so these figures depend on its size.", "The shares of the highest filled and the lowest empty state are means over any states that are degenerate with them. Those within 0.3 eV can differ, since a flatter band nearby can outweigh that state.", "The rest of the states lies in shells that aren't named, such as most elements' outer s, or in no orbital, as between the atoms. At the lowest empty state it is so large that the named shells are a poor description. Most metals' empty p shells aren't projected on, so their neighbours' counts and shares take in part of that weight.", "These states are calculated without spin–orbit coupling, which would split Sb 5p.", "The remaining notes are on the crystal's structure and ground state.", "In our tests on ten oxides and oxychlorides of divalent Cu, the gap in r²SCAN with a U missed measured ones by 0.4 eV on average, and was from 1.0 too narrow to 0.4 too wide.", "r²SCAN+U can choose the wrong magnetic order, or give one to a crystal that really has none."], "caution": "The crystal's structure or ground state is in some doubt; see the notes after the results.", "structure": {"cell": {"a": 3.864, "b": 6.594, "c": 6.672, "alpha": 59.8, "beta": 83.83, "gamma": 80.41}, "sites": [["Cu", "2i", 0.2271, 0.3461, 0.2005], ["Sb", "2i", 0.2415, 0.1843, 0.7787], ["O", "2i", 0.1761, 0.4054, 0.8921], ["O", "2i", 0.2481, 0.9111, 0.1332], ["O", "2i", 0.2886, 0.368, 0.4598], ["F", "2i", 0.337, 0.8922, 0.7387]], "relaxed_in": "r²SCAN+U (U = 3 eV on Cu)", "starting_structure": "a calculated one from the Open Quantum Materials Database"}, "values": {"filled_shells": {"Cu 3d": {"electrons_per_atom": 9.2, "centre_eV": -3.22, "lower_mark_eV": -5.4, "upper_mark_eV": -1.3}, "Sb 5s": {"electrons_per_atom": 0.7, "centre_eV": -8.67, "lower_mark_eV": -9.9, "upper_mark_eV": -4.5}, "Sb 5p": {"electrons_per_atom": 1.1, "centre_eV": -5.24, "lower_mark_eV": -7.4, "upper_mark_eV": -2.0}, "O 2p": {"electrons_per_atom": 5.1, "centre_eV": -2.85, "lower_mark_eV": -6.6, "upper_mark_eV": -0.5}, "F 2p": {"electrons_per_atom": 5.6, "centre_eV": -4.33, "lower_mark_eV": -6.4, "upper_mark_eV": -2.3}}, "shares_within_0.3_eV_of_the_valence_band_top_percent": {"O 2p": 83, "Cu 3d": 11, "F 2p": 2, "Sb 5p": 1, "the rest": 3}, "shares_within_0.3_eV_of_the_conduction_band_bottom_percent": {"Sb 5s": 35, "O 2p": 22, "F 2p": 4, "Cu 3d": 3, "Sb 5p": 1, "the rest": 35}, "shares_of_the_highest_filled_state_percent": {"O 2p": 88, "Cu 3d": 8, "F 2p": 1, "Sb 5p": 1, "the rest": 2}, "shares_of_the_lowest_empty_state_percent": {"Sb 5s": 37, "O 2p": 19, "F 2p": 3, "Cu 3d": 1, "the rest": 40}}, "ground_state": {"method": "r²SCAN+U", "program": "our DFT code", "energy_above_hull_meV_per_atom": 125, "magnetic_order": "antiferromagnetic"}, "notes_on_the_results": {"notes": ["The remaining notes are on the crystal's structure and ground state.", "The electrons with a U may settle in several states, and this is the lowest that a search found in this cell."]}, "run_times": {"this_property": ["Our DFT code, r²SCAN+U single point with density of states (24 atoms, 100 k-points, 800-point k-mesh for the density of states, spin-polarised): 2.2 min on 16 vCPUs (AMD EPYC)."]}}